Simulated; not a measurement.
{"formula": "Rh2HfIn", "space_group": "P4/mmm", "property": "orbital make-up of the electronic states", "method": {"name": "r²SCAN, with Löwdin's projections of the states", "program": "our DFT code", "known_error": "In our tests on 61 crystals, our DFT code and VASP agreed within 0.05 eV on a centre and 1 point on a share nine times in ten, but another choice of orbitals often changes a share by 10 to 60% of itself, and typically moves a centre by 0.1 eV, or by 0.3 for an early metal's d and 0.7 for a metal's p."}, "notes": ["Our DFT code projects the states on free atoms' orbitals, made orthogonal by Löwdin's method, and our own script averages over energy, so counts and shares are approximate.", "A shell's centre is the mean energy of the middle 80% of its filled states, over all its element's atoms, and its marks are the means around their 10% and 90% points. Its count includes its share of the bonds, so a formally empty shell has one too.", "Energies are from the Fermi level, and states are counted down to −12 eV, or −17 for Hf 5d, In 5s and In 5p. A shell may have gaps between its marks, so its centre is a mean and needn't be a level. Weight in a distant band can pull a mark far out, and the centre too.", "Densities of states are of both spins, and are converged to about 5%, except beside narrow peaks and in dips. Those at the Fermi level are averaged over about 0.1 eV, so beside a steep edge they take in its tail.", "The rest of the states lies in shells that aren't named, such as most elements' outer s, or in no orbital, as between the atoms. Most metals' empty p shells aren't projected on, so their neighbours' counts and shares take in part of that weight.", "These states are calculated without spin–orbit coupling, which would split Hf 5d and In 5p."], "caution": "The crystal's structure or ground state is in some doubt; see the notes after the results.", "values": {"filled_shells": {"Rh 4d": {"electrons_per_atom": 8.4, "centre_eV": -3.07, "lower_mark_eV": -4.7, "upper_mark_eV": -1.6}, "Hf 5d": {"electrons_per_atom": 2.8, "centre_eV": -3.43, "lower_mark_eV": -5.3, "upper_mark_eV": -1.2}, "In 5s": {"electrons_per_atom": 1.0, "centre_eV": -7.02, "lower_mark_eV": -9.1, "upper_mark_eV": -3.0}, "In 5p": {"electrons_per_atom": 2.1, "centre_eV": -4.02, "lower_mark_eV": -7.3, "upper_mark_eV": -1.1}}, "states_at_the_fermi_level_per_eV_per_atom": 0.4, "mean_states_per_eV_per_atom_in_ranges_from_the_fermi_level": {"−1.5 to 0 eV": 0.36, "−0.3 to 0 eV": 0.35, "0 to 0.3 eV": 0.55, "0 to 1.5 eV": 0.62}, "shares_at_the_fermi_level_percent": {"Rh 4d": 48, "Hf 5d": 20, "In 5p": 13, "In 5s": 4, "the rest": 14}, "states_at_the_fermi_level_per_eV_per_atom_of_its_element": {"Rh 4d": 0.39, "Hf 5d": 0.33, "In 5s": 0.069, "In 5p": 0.22}}, "structure": {"cell": {"a": 3.306, "c": 6.162}, "sites": [["Rh", "2g", 0, 0, 0.2441], ["Hf", "1c", 0.5, 0.5, 0], ["In", "1d", 0.5, 0.5, 0.5]], "relaxed_in": "r²SCAN", "starting_structure": "a calculated one from the Open Quantum Materials Database"}, "ground_state": {"method": "r²SCAN", "program": "our DFT code", "energy_above_hull_meV_per_atom": 50, "magnetic_order": "none"}, "notes_on_the_results": {"notes": ["Within 1.5 eV of the Fermi level the density of states, per eV and atom and averaged over about 0.1 eV, is highest (0.77) at +0.50 eV. Within 1.5 eV of the Fermi level it is lowest (0.25) at −0.85 eV.", "The remaining notes are on the crystal's structure and ground state.", "The crystal lies 50 meV per atom above another structure of this formula, one from OQMD in space group I4/mmm."]}, "run_times": {"this_property": ["Our DFT code, r²SCAN single point with density of states (4 atoms, 726 k-points, 4,400-point k-mesh for the density of states): 35 s on 4 vCPUs (Intel Xeon)."]}}